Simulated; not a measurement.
{"formula": "Y", "space_group": "P6_3/mmc", "property": "the thermal expansion, the Grüneisen parameter, and the volume and bulk modulus when warm", "method": {"name": "quasi-harmonic phonons, starting from the crystal as relaxed in r²SCAN", "program": "The DFT code; the learned potential PET-OMAD; the learned potential PET-MAD; the learned potential PET-OMat", "settings": {"functional": "PBEsol", "axes": false}, "run_in": "PBEsol", "by_quantity": ["bulk modulus: PBEsol, Reuss's bound at 300 K, on the crystal relaxed again in that", "Grüneisen parameter: PBEsol, quasi-harmonic to first order, at 300 K, on the crystal relaxed again in that", "heat capacity: PBEsol, quasi-harmonic to first order, at constant pressure, with the electrons' part, if any, at 300 K, on the crystal relaxed again in that", "linear thermal expansion: PBEsol, quasi-harmonic to first order, at 300 K, on the crystal relaxed again in that; a mean over directions", "mean linear thermal expansion: PBEsol, quasi-harmonic to first order, on the crystal relaxed again in that; a mean over directions"], "in_general": "Phonons at a few wavevectors are calculated with the crystal pulled and pushed, after relaxing it in the chosen functional. Grüneisen's relation gives the expansion, at the volume of 0 K. Further anharmonicity and magnetic disorder are left out. For 50 simple crystals at 300 K, PBEsol and r²SCAN were typically 5–10% off measurement, and one time in ten a quarter off (Adachi, 2009; Corruccini and Gniewek, 1961; others). The DFT code gives the forces and stresses. Our own scripts take the compliance and the phonons by finite differences, and sum over the modes. Learned potentials, on structures that they relaxed, usually guide the choice of wavevectors and swelling.", "caveats": ["Learned potentials only chose its wavevectors and screened its stability.", "This first-order formula was chosen here over the full quasi-harmonic one because it matched measured expansions better, and this crystal may have been among those compared."]}, "values": {"mean_linear_thermal_expansion_at_300_K_by_PBEsol_in_10⁻⁶/K": 7.1, "mean_linear_thermal_expansion_from_300_to_1000_K_by_PBEsol_in_10⁻⁶/K": 7.6, "mean_Grüneisen_parameter_at_300_K_by_PBEsol": 0.66, "thermal_pressure_coefficient_at_300_K_by_PBEsol_in_MPa/K": 0.9, "Reuss_bulk_modulus_at_300_K_by_PBEsol_in_GPa": "41.6 (and 42.2 at 0 K without vibrations)", "heat_capacity_at_constant_pressure_at_300_K_by_PBEsol_in_J/(K·mol_of_atoms)": 25.8, "volume_at_300_K_with_vibrations_by_PBEsol_in_Å³_per_atom": "31.53 (and 31.33 without them)", "mean_linear_thermal_expansion_at_300_K_in_the_full_quasi-harmonic_approximation_by_PBEsol_in_10⁻⁶/K": 7.2, "share_of_the_positive_part_of_the_expansion_at_300_K_that_modes_with_a_negative_Grüneisen_parameter_cancel_by_PBEsol_in_%": 3}, "structure": {"cell": {"a": 3.641, "c": 5.879}, "sites": [["Y", "2c", "1/3", "2/3", 0.25]], "relaxed_in": "r²SCAN", "starting_structure": "a measured one from the Crystallography Open Database"}, "notes_on_the_results": {"notes": ["Thermal expansion, quasi-harmonic to first order, in the DFT code with PBEsol, after relaxing the crystal again in that method, to 31.33 Å³ per atom. There it has lost its moments, so these are the phonons of another electronic state. The phonons are frozen waves at 4 special wavevectors, in supercells of up to 8 atoms, with the crystal pulled and pushed by up to 0.8%. The wavevectors were chosen by the learned potentials PET-OMAD and PET-MAD, which give 6.5 and 3.8 × 10⁻⁶/K for the mean coefficient, on structures that the potentials relaxed and DFT didn't. In our tests such a set typically missed a denser one's mean coefficient by 1%, and one time in ten by 4%.", "At 300 K the mean linear coefficient is 7.1 × 10⁻⁶/K. The mean coefficient is 5.5 at 100 K, 6.7 at 200 K, 7.3 at 400 K, 7.5 at 500 K, 7.7 at 700 K, 8.1 at 1000 K and 8.4 at 1300 K, and averages 7.6 from 300 to 1000 K. The modes and the stiffness are kept as at 0 K, so a real crystal's coefficient usually rises further when hot.", "At 300 K the coefficient is the mean Grüneisen parameter, 0.66, times the heat capacity, 1.36 J/(K cm³), over three times the bulk modulus, 42.0 GPa by Reuss's bound, all at the volume that zero-point motion gives at 0 K. The first two multiply to the thermal pressure coefficient, by which the pressure rises at fixed volume: 0.90 MPa/K. The full quasi-harmonic approximation, which lets the crystal soften as it swells and here, as a simplification, takes each frequency as a straight line in the strain, gives 7.2 × 10⁻⁶/K, which is no surer.", "The lowest third of the modes, at 70 cm⁻¹ on average, have a Grüneisen parameter of 0.15, and add 0.5 × 10⁻⁶/K to the mean coefficient. For the middle third (107 cm⁻¹) those are 0.71 and 2.4, and for the highest (135 cm⁻¹) 1.14 and 3.8. In our test, a finer set of wavevectors typically moved such a parameter by under 0.1, but by up to 0.4, and a frequency by up to 6%. The electrons add 0.3 × 10⁻⁶/K to the mean coefficient. Modes with a negative Grüneisen parameter cancel 3% of what the rest adds.", "Zero-point motion changes the static crystal's volume by +0.18%, and warming to 300 K by a further +0.48%, which makes 31.53 Å³ per atom. That takes the bulk modulus from the static crystal's 42.2 GPa to 41.6. The heat capacity at 300 K is 25.7 J/(K·mol of atoms) at constant volume, and 25.8 at constant pressure. Of each, 1.3 is the electrons'.", "The calculated modes' frequencies follow, in cm⁻¹ at the volume of 0 K, with each one's Grüneisen parameter under an even pressure in brackets. At q = (0, 0, 1/4), which stands for 6.2% of the zone: 2 × 33 (0.15), 60 (1.04), 2 × 80 (0.08), 140 (1.30). At q = (1/4, 0, 1/4), which stands for 37.5% of the zone: 63 (0.23), 65 (0.26), 101 (0.36), 106 (1.08), 109 (0.72), 141 (1.18). At q = (1/2, 0, 1/4), which stands for 18.8% of the zone: 81 (0.12), 83 (0.20), 110 (0.77), 124 (0.60), 133 (1.49), 144 (1.31). At q = (1/4, 1/4, 1/4), which stands for 37.5% of the zone: 72 (−0.32), 87 (0.42), 116 (0.83), 117 (0.64), 134 (1.33), 142 (1.21). Here q is in the reciprocal axes of the conventional cell.", "In DFT the crystal is stable at the wavevectors that were calculated, near the volume that zero-point motion gives it, and hasn't been tested elsewhere. The electrons are smeared by 0.25 eV, which can hide an instability that comes from states near the Fermi level. The crystal is stable throughout the zone in the learned potentials PET-OMAD, PET-MAD and PET-OMat, on structures that the potentials relaxed and DFT didn't. Left out are defects, melting and other changes of phase, and any anharmonicity beyond the modes' shift with strain."], "on_the_method": {"caveats": ["The wavevectors were chosen by the learned potentials PET-OMAD and PET-MAD, which give 6.5 and 3.8 × 10⁻⁶/K for the mean coefficient, on structures that the potentials relaxed and DFT didn't. In our tests such a set typically missed a denser one's mean coefficient by 1%, and one time in ten by 4%.", "For the middle third (107 cm⁻¹) those are 0.71 and 2.4, and for the highest (135 cm⁻¹) 1.14 and 3.8. In our test, a finer set of wavevectors typically moved such a parameter by under 0.1, but by up to 0.4, and a frequency by up to 6%."]}}, "run_times": {"this_calculation": ["PBEsol single point, 21 runs: from 1 s (2 atoms, 196 k-points, spin-polarised) to 16 s (8 atoms, 126 k-points) on 4 vCPUs (AMD EPYC), summing to 2.9 min.", "PBEsol relaxation, 4 runs (2 atoms): from 5 s (1,764 k-points, 5 steps) to 13 s (3,888 k-points, spin-polarised, 2 steps) on 4 vCPUs (AMD EPYC), summing to 37 s.", "The learned potential PET-OMAD, relaxation, and quasi-harmonic phonons in supercells (2-atom unit cell): 16 s on 4 vCPUs (AMD EPYC).", "The learned potential PET-MAD, relaxation, and quasi-harmonic phonons in supercells (2-atom unit cell): 22 s on 4 vCPUs (AMD EPYC).", "The learned potential PET-OMat, relaxation, and quasi-harmonic phonons in supercells (2-atom unit cell): 17 s on 4 vCPUs (AMD EPYC).", "Together these used 18 vCPU-minutes."]}}